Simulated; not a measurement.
{"material": "amorphous Y₀.₉Ti₀.₁O₀.₉₄N₀.₄ on monolayer WSe₂", "family": "amorphous insulators on monolayer channels", "design": {"channel": "WSe2", "host": "Y", "guest": "Ti", "share": 0.1, "nitrogen": 0.3}, "what": "one cell of amorphous Y₀.₉Ti₀.₁O₀.₉₄N₀.₄", "formula": "Ti4Y39N17O41", "method": "Quenched from the melt with the learned potential PET-MAD, which also gave the vibrations, and relaxed with its cell in r²SCAN (our DFT code). The gap with vibrations is from one snapshot, so its difference from the gap at rest is noisy. A gap is at Γ. It passes over one filled level for every 20 anions, and up to as many empty ones that are spread over fewer than ten atoms. The optical permittivity is from r²SCAN in VASP.", "check_against_measurements": {"summary": "This method failed its check, against 20 barriers for holes by photoemission on MoS₂ and WS₂ of one or more layers. A change of insulator was 1.31 eV off (root mean square), where 0.5 was allowed and predicting no change gives 1.28. The values were 1.0 eV off, and the worst, one each of TiO₂ and ZnO, 2.5 eV. Three changes of channel on silica were 0.95 eV off, against 0.57. Six conduction edges by internal photoemission were from 0.4 eV too low to 1.4 eV too high. These figures are from before hydrogen was tethered to the anions in the melt. The channel's gap, which the barrier for electrons subtracts, is unchecked, as are the density, the permittivity and the bonds.", "properties": {}}, "caveats": ["By our own rule, a cell is partly crystallised if its cations' strongest Bragg peak is over half a perfect crystal's. Glassy ones have 0.15 to 0.4 of it, and some lie between.", "The hybrid's gaps of these glasses can miss those of real films by about 2 eV either way. Silica's is 9.9 eV against a measured 8.9 (Afanas'ev and Stesmans, 2000)."], "quench_ps": 13.8, "partly_crystallised": false, "density_g_cm3": 4.819, "optical_permittivity_zz": 4.57, "gap_ev": {"r2scan": 2.676, "hse06": 3.409, "dielectric_dependent_pbe0": 3.905, "dielectric_dependent_pbe0_with_vibrations": 3.93}, "cations": {"Ti": {"anions_around": 4.25, "median_bond_angstrom": 1.889}, "Y": {"anions_around": 5.692, "median_bond_angstrom": 2.293}}, "largest_force_left_ev_angstrom": 0.044, "structure_from_learned_potential": {"lattice_angstrom": [[11.656, 0.0, 0.0], [0.0, 11.656, 0.0], [0.0, 0.0, 11.656]], "sites_fractional": [["Ti", 0.9032, 0.0245, 0.5288], ["Y", 0.9243, 0.0693, 0.2056], ["O", 0.4605, 0.8995, 0.2618], ["Y", 0.1291, 0.086, 0.9922], ["Y", 0.7216, 0.7652, 0.5892], ["N", 0.9203, 0.3898, 0.8642], ["O", 0.8227, 0.4707, 0.1339], ["Y", 0.7564, 0.4984, 0.3344], ["O", 0.749, 0.9567, 0.2354], ["O", 0.6426, 0.3472, 0.9956], ["Ti", 0.5639, 0.6837, 0.3686], ["N", 0.028, 0.9426, 0.079], ["O", 0.0119, 0.4027, 0.2928], ["Y", 0.8443, 0.5105, 0.7248], ["Y", 0.3742, 0.0216, 0.1426], ["Y", 0.2796, 0.5715, 0.1784], ["Y", 0.8444, 0.3005, 0.0257], ["Y", 0.4654, 0.4551, 0.358], ["O", 0.1298, 0.4795, 0.0812], ["N", 0.2927, 0.403, 0.2889], ["Y", 0.9946, 0.7672, 0.6952], ["O", 0.343, 0.1178, 0.6979], ["O", 0.594, 0.1289, 0.4276], ["O", 0.0329, 0.9336, 0.5644], ["N", 0.1709, 0.2064, 0.3765], ["Y", 0.7466, 0.2727, 0.5791], ["O", 0.4405, 0.2003, 0.9148], ["N", 0.6576, 0.6805, 0.2339], ["Ti", 0.0883, 0.8367, 0.1933], ["O", 0.7775, 0.1695, 0.1507], ["Y", 0.8119, 0.7829, 0.201], ["Y", 0.2358, 0.8027, 0.9075], ["N", 0.4313, 0.415, 0.7727], ["Y", 0.4521, 0.291, 0.0902], ["Y", 0.4993, 0.759, 0.1182], ["O", 0.9714, 0.7222, 0.0999], ["O", 0.9574, 0.6464, 0.8359], ["O", 0.2782, 0.1879, 0.1016], ["N", 0.5892, 0.3915, 0.2374], ["Y", 0.7282, 0.0343, 0.7467], ["Y", 0.4355, 0.01, 0.8523], ["O", 0.8731, 0.1324, 0.648], ["O", 0.9147, 0.3704, 0.6108], ["O", 0.1189, 0.6798, 0.5844], ["Y", 0.5365, 0.5178, 0.635], ["Y", 0.6508, 0.7785, 0.869], ["N", 0.3278, 0.875, 0.7649], ["N", 0.1484, 0.697, 0.2755], ["O", 0.081, 0.8793, 0.8236], ["Y", 0.1366, 0.0225, 0.3992], ["Y", 0.6635, 0.2278, 0.2829], ["O", 0.7867, 0.3235, 0.4022], ["Y", 0.3244, 0.8082, 0.3606], ["Y", 0.0044, 0.2718, 0.749], ["O", 0.2266, 0.6176, 0.8344], ["N", 0.9473, 0.1067, 0.4056], ["Y", 0.2254, 0.5402, 0.6484], ["O", 0.2192, 0.9333, 0.2476], ["N", 0.6048, 0.677, 0.7108], ["Y", 0.5873, 0.2988, 0.8255], ["O", 0.7679, 0.9421, 0.5149], ["O", 0.5187, 0.9278, 0.0142], ["O", 0.5751, 0.9192, 0.7589], ["O", 0.4096, 0.3261, 0.4969], ["O", 0.6885, 0.4107, 0.6946], ["O", 0.7642, 0.8528, 0.0182], ["O", 0.2873, 0.9744, 0.9839], ["Y", 0.6181, 0.9556, 0.3711], ["Y", 0.4681, 0.1593, 0.5629], ["Y", 0.6738, 0.0302, 0.0625], ["Y", 0.2001, 0.986, 0.6862], ["O", 0.1576, 0.4045, 0.5217], ["N", 0.614, 0.5547, 0.4526], ["O", 0.3292, 0.7069, 0.0473], ["Y", 0.0763, 0.509, 0.9019], ["N", 0.0102, 0.2024, 0.0904], ["N", 0.5683, 0.6493, 0.9776], ["O", 0.2722, 0.9374, 0.5016], ["O", 0.1536, 0.3922, 0.7733], ["N", 0.5528, 0.8105, 0.476], ["Y", 0.4098, 0.5652, 0.9035], ["Y", 0.0246, 0.7121, 0.4256], ["Ti", 0.2587, 0.3294, 0.4262], ["Y", 0.4512, 0.7901, 0.6447], ["N", 0.6132, 0.1733, 0.6778], ["O", 0.8761, 0.6621, 0.5866], ["O", 0.8176, 0.848, 0.7607], ["O", 0.5332, 0.1308, 0.1651], ["N", 0.4212, 0.648, 0.297], ["O", 0.7358, 0.1192, 0.9087], ["Y", 0.6391, 0.5099, 0.0879], ["Y", 0.3022, 0.273, 0.8007], ["O", 0.1345, 0.1418, 0.8089], ["Y", 0.1465, 0.3028, 0.1863], ["Y", 0.9887, 0.5512, 0.1852], ["Y", 0.9357, 0.8302, 0.9489], ["Y", 0.9953, 0.3052, 0.4399], ["O", 0.4021, 0.4661, 0.0562], ["O", 0.8886, 0.6392, 0.3237], ["O", 0.9908, 0.8766, 0.3117], ["O", 0.3808, 0.6223, 0.5937]]}, "structure_after_r2scan": {"lattice_angstrom": [[11.65, -0.195, -0.48], [-0.195, 11.478, -0.39], [-0.48, -0.39, 11.77]], "sites_fractional": [["Ti", 0.9047, 0.0167, 0.5417], ["Y", 0.9526, 0.0876, 0.2047], ["O", 0.4675, 0.9197, 0.2601], ["Y", 0.1383, 0.0838, 0.9782], ["Y", 0.6944, 0.7626, 0.6137], ["N", 0.9224, 0.3779, 0.8617], ["O", 0.8347, 0.4693, 0.1091], ["Y", 0.7994, 0.537, 0.4389], ["O", 0.7719, 0.9824, 0.2432], ["O", 0.6235, 0.3546, 0.9792], ["Ti", 0.567, 0.6968, 0.379], ["N", 0.057, 0.9436, 0.0795], ["O", 0.0092, 0.3965, 0.2898], ["Y", 0.8352, 0.4951, 0.7412], ["Y", 0.3625, 0.0445, 0.1679], ["Y", 0.28, 0.5771, 0.1696], ["Y", 0.8475, 0.2911, 0.0125], ["Y", 0.4723, 0.4552, 0.3462], ["O", 0.1148, 0.4868, 0.0887], ["N", 0.2828, 0.4212, 0.3012], ["Y", 0.9742, 0.755, 0.7004], ["O", 0.2813, 0.1184, 0.5904], ["O", 0.6135, 0.142, 0.417], ["O", 0.0186, 0.9085, 0.5758], ["N", 0.1657, 0.2063, 0.3398], ["Y", 0.7381, 0.2539, 0.5658], ["O", 0.423, 0.1914, 0.8704], ["N", 0.6646, 0.7535, 0.2749], ["Ti", 0.1024, 0.8462, 0.2], ["O", 0.7955, 0.1852, 0.1554], ["Y", 0.8324, 0.8046, 0.2193], ["Y", 0.2388, 0.8015, 0.9107], ["N", 0.4216, 0.4117, 0.7554], ["Y", 0.4505, 0.2907, 0.0579], ["Y", 0.5069, 0.7648, 0.1267], ["O", 0.9751, 0.7289, 0.1175], ["O", 0.9618, 0.6403, 0.8446], ["O", 0.2779, 0.1969, 0.0921], ["N", 0.5648, 0.3831, 0.2117], ["Y", 0.7196, 0.0317, 0.7499], ["Y", 0.4471, 0.0002, 0.8762], ["O", 0.8642, 0.1226, 0.6604], ["O", 0.9108, 0.3699, 0.6123], ["O", 0.0877, 0.6582, 0.5936], ["Y", 0.5169, 0.5097, 0.6274], ["Y", 0.6442, 0.7754, 0.8878], ["N", 0.3243, 0.8789, 0.772], ["N", 0.1703, 0.7125, 0.2755], ["O", 0.08, 0.8756, 0.8289], ["Y", 0.1516, 0.0418, 0.4233], ["Y", 0.6702, 0.2422, 0.2712], ["O", 0.7859, 0.3432, 0.4086], ["Y", 0.3405, 0.8173, 0.3578], ["Y", 0.0003, 0.2619, 0.7433], ["O", 0.2286, 0.6149, 0.8347], ["N", 0.9593, 0.1119, 0.4389], ["Y", 0.2131, 0.5343, 0.6529], ["O", 0.2329, 0.954, 0.2725], ["N", 0.5782, 0.6737, 0.7204], ["Y", 0.5742, 0.2969, 0.8048], ["O", 0.7675, 0.9313, 0.5205], ["O", 0.5475, 0.9004, 0.0], ["O", 0.5727, 0.9135, 0.7617], ["O", 0.4242, 0.3163, 0.4731], ["O", 0.6761, 0.3995, 0.6794], ["O", 0.7826, 0.8591, 0.0308], ["O", 0.3063, 0.9722, 0.0005], ["Y", 0.6377, 0.9498, 0.3666], ["Y", 0.4668, 0.1406, 0.5296], ["Y", 0.6876, 0.0303, 0.0687], ["Y", 0.1879, 0.9691, 0.6846], ["O", 0.1668, 0.3796, 0.5299], ["N", 0.6175, 0.5696, 0.4629], ["O", 0.3333, 0.7064, 0.0471], ["Y", 0.0828, 0.5024, 0.9066], ["N", 0.0138, 0.1957, 0.0667], ["N", 0.5752, 0.6403, 0.9962], ["O", 0.2387, 0.8749, 0.5036], ["O", 0.151, 0.3847, 0.7719], ["N", 0.5278, 0.826, 0.4823], ["Y", 0.4085, 0.556, 0.9056], ["Y", 0.0754, 0.7499, 0.4387], ["Ti", 0.2624, 0.3262, 0.4169], ["Y", 0.4296, 0.7864, 0.6448], ["N", 0.6014, 0.1585, 0.6626], ["O", 0.8349, 0.6353, 0.6068], ["O", 0.8098, 0.8404, 0.7726], ["O", 0.5358, 0.1295, 0.1358], ["N", 0.4363, 0.6497, 0.284], ["O", 0.7261, 0.1229, 0.9142], ["Y", 0.6553, 0.5029, 0.0993], ["Y", 0.29, 0.262, 0.7462], ["O", 0.1434, 0.1317, 0.7924], ["Y", 0.1481, 0.3131, 0.1738], ["Y", 0.9856, 0.5542, 0.2013], ["Y", 0.9419, 0.8206, 0.9596], ["Y", 0.9964, 0.3114, 0.4399], ["O", 0.3554, 0.4496, 0.0331], ["O", 0.9126, 0.6577, 0.3488], ["O", 0.0112, 0.8992, 0.3129], ["O", 0.36, 0.611, 0.5847]]}, "run_times": ["r²SCAN and HSE06 on the channel in our DFT code, 2 runs (3 to 12 atoms): 24 to 45 s each on 16 vCPUs (AMD EPYC, Intel Xeon).", "melt, quench and vibrations of the glass with PET-MAD, 6 runs (101 atoms): 1,977 to 2,449 s each on 4 vCPUs (AMD EPYC).", "r²SCAN relaxation of the glass in our DFT code, 6 runs (101 atoms): 224 to 475 s each on 16 vCPUs (AMD EPYC, Intel Xeon).", "levels of the glass in our DFT code, once with HSE06 and twice with dielectric-dependent PBE0, 6 runs (101 atoms): 258 to 420 s each on 16 vCPUs (AMD EPYC).", "melt and quench of the film with PET-MAD, 16 runs (129 atoms): 1,129 to 3,115 s each on 4 vCPUs (AMD EPYC, Intel Xeon).", "relaxation of the sheet on the film with PET-MAD and D3, 16 runs (165 atoms): 224 to 1,116 s each on 4 vCPUs (AMD EPYC, Intel Xeon).", "r²SCAN+rVV10 relaxation of the stack in our DFT code, 16 runs (165 atoms): 97 to 572 s each on 16 vCPUs (AMD EPYC, Intel Xeon)."]}